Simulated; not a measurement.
{"formula": "MnFeCoGe", "space_group": "F-43m", "property": "optical response and colour of a metal", "method": {"name": "r²SCAN", "program": "dft", "known_error": "In our tests on 21 metals, its reflectance near 633 nm missed the measured one by 4 percentage points in the median, but by 19 to 28 in copper, TiN and AuAl₂, and in an earlier test by 38 in VN."}, "notes": ["The spectrum is that of independent particles, without local fields or spin–orbit coupling. The free electrons' damping isn't calculated, but taken as 0.1 eV. The transitions between bands are smeared by 0.1 eV, and their lifetimes, which would smooth peaks and dips, are left out.", "A reflectance is a flat surface's at normal incidence, and the colour is that of its mirror reflection in daylight. They and ε are means over polarisations. The film is free-standing and has that mean ε, and the sunlight is AM1.5G. The sphere is far smaller than the wavelength, and a value for a range is a mean over photon energy. The dip is the lowest clear local minimum from 390 to 750 nm, and its place is only rough.", "These are the figures of the magnetic order that is given, and can change much with that order. The plasma energy and colour can be far off if the moments are false.", "The lowest plasmon is taken as the first energy at which ε₁ rises through zero with an ε₂ under 2, or under 5 if that zero is sharp. The strongest peak of energy loss can lie far higher. Over 8 eV ε₁ often grazes zero, so the plasmon can be many eV wide, and another zero could have counted. Its energy hasn't been tested against measurement.", "The remaining notes are on the crystal's structure and ground state.", "r²SCAN puts the magnetic metals Cr, Fe and Co too low in energy beside many of their compounds, so one that has been made can seem unstable, most of all where that element is among its competing phases.", "r²SCAN can give a metal moments that are too large, or that the real one lacks, and can choose the wrong order."], "structure": {"cell": {"a": 5.789}, "sites": [["Mn", "4a", 0, 0, 0], ["Fe", "4c", 0.25, 0.25, 0.25], ["Co", "4b", 0.5, 0.5, 0.5], ["Ge", "4d", 0.75, 0.75, 0.75]], "relaxed_in": "r²SCAN", "starting_structure": "a calculated one from the Open Quantum Materials Database"}, "values": {"unscreened_plasma_energy_of_free_electrons_eV": 6.0, "lowest_plasmon_eV": 20.58, "interband_onset_eV": null, "reflectance_percent": {"450 nm": 48, "550 nm": 54, "633 nm": 51, "650 nm": 49}, "permittivity_at_633_nm": {"ε1": 4.5, "ε2": 20}, "dip_in_reflectance": {"wavelength_nm": 430, "reflectance_percent": 46}, "interband_ε2": {"0.5 eV": 27, "0.75 eV": 11, "1 eV": 15, "1.25 eV": 10, "1.5 eV": 16, "2 eV": 20, "3 eV": 15, "5 eV": 9.1}, "colour_CIELAB": {"L*": 78, "a*": -3, "b*": 4, "C*": 5}, "sunlight_absorbed_by_an_opaque_piece_percent": 42, "daylight_through_a_10_nm_film_percent": 23, "absorption_of_a_small_sphere_in_water_um2_per_um3": {"400 to 700 nm": 16, "700 to 1350 nm": 7.8}, "mean_interband_ε2_from_800_to_2500_nm": 14}, "ground_state": {"method": "r²SCAN", "program": "dft", "energy_above_hull_meV_per_atom": 158, "magnetic_order": "ferromagnetic"}, "notes_on_the_results": {"notes": ["The mean ε₁ first rises through zero at 1.39 eV, but with an ε₂ of 15 that is too damped to count as a plasmon. The lowest zero that is sharp, or has little loss, is the plasmon at 20.58 eV.", "Up to 8 eV, the mean ε₂ of the transitions between bands has a local peak of 20 at 2.1 eV. It is already over 1 at 0.3 eV, the lowest energy that is looked at, so no onset is given. A clear window, in which it stays under 1 just above the plasmon, is looked for only where the plasmon lies under 5 eV.", "Between 0.5 and 5 eV, a small sphere of it in water absorbs with its most prominent peak at 1.28 eV, where its cross-section for each volume is 11 μm² per μm³ and ε is −4.2 + 13i. By 5 eV that cross-section has risen further, to 47. The sphere's plasmon needs ε₁ near −3.5 and a small ε₂.", "The remaining notes are on the crystal's structure and ground state.", "Another structure of this formula, one from the Materials Project in space group F-43m too but with its atoms arranged differently, lies 30 meV per atom below the crystal."]}, "run_times": {"this_property": ["r²SCAN single point with independent-particle optics (4 atoms, 16×16×16 k-mesh, 68 bands, k·p interpolation between the k-points, spin-polarised): 53 s on 4 vCPUs (AMD EPYC)."]}}